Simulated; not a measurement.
{"formula": "BaYb2CuO5", "space_group": "Pnma", "property": "a calculation that gave no result", "of": "relaxed structure and ground state", "method": {"name": "AM05", "program": "VASP 6.6.1", "in_general": "The crystal is relaxed with density functional theory in VASP, a plane-wave PAW code, using AM05, a GGA functional, with spin. DFT starts from a learned potential's guess (PET-MAD or PET-OMat) where that lies near the starting structure, and from the starting structure too where the guess goes far. A few collinear magnetic orders are tried wherever a moment survives, and the relaxation keeps the starting symmetry unless such an order lowers it. All this is at 0 K, for perfectly ordered crystals, without zero-point energy, spin–orbit coupling, a Hubbard U or long-range dispersion forces. VASP gives the energies, forces and stresses, and our own optimiser moves the atoms and the cell, with the stress corrected for the finite cutoff."}, "notes": ["Its times may leave out other runs that it had begun."], "structure": {"relaxed_in": null, "starting_structure": "a measured one from the Crystallography Open Database", "before_relaxation": {"space_group": "Pnma", "cell": {"a": 12.065, "b": 5.615, "c": 7.057}, "sites": [["Ba", "4c", 0.0952, 0.25, 0.0708], ["Yb", "4c", 0.2116, 0.25, 0.6176], ["Yb", "4c", 0.4262, 0.25, 0.8972], ["Cu", "4c", 0.3406, 0.25, 0.2874], ["O", "4c", 0.3989, 0.25, 0.5847], ["O", "8d", 0.0671, 0.5065, 0.6649], ["O", "8d", 0.2279, 0.0025, 0.3594]]}}, "notes_on_the_results": {"notes": ["It was stopped before it finished."]}, "run_times": {"this_calculation": ["The learned potential PET-MAD, first guess at the structure, which DFT may not use (36 atoms): 11 s on 4 vCPUs (Intel Xeon).", "VASP, AM05 single point (36 atoms, 12 k-points, spin-polarised, light settings): 1.7 h on 32 vCPUs (AMD EPYC).", "The learned potential PET-OMat, finite-difference Hessian to precondition DFT's relaxation (36 atoms): 10 s on 4 vCPUs (Intel Xeon).", "VASP, AM05 relaxation, unfinished (36 atoms, 48 k-points, spin-polarised): 10 h on 32 vCPUs (AMD EPYC).", "Together these used 374 vCPU-hours."]}}